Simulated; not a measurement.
{"series": "Ions by the loss of I from SiFₙClI, in the gas", "what_changes": "the number of F ligands, n", "about": "These values are gathered from the members' own records, and the series may have further members that aren't given here. A pair of members is compared in the methods that have both. The methods disagree on it if two put it in opposite orders, each by more than any stated margin, and it's otherwise too close to tell if one is within that margin. Signs are counted likewise. A percentage is null where the mean size is within the margin. Agreement between methods doesn't show that they're right.", "quantities": [{"quantity": "the threshold at 0 K of dissociative attachment, with the electron on what is lost, in eV", "methods_and_checks": ["A threshold is the least energy that an electron has to bring for the parts at rest, with no barrier or resonance calculated, and a negative one means that the step gives out energy. Single points in PySCF, in a triple-zeta basis with diffuse functions (quadruple zeta for CCSD(T)), on ωB97X-D3(BJ) structures, with a shared spin–orbit shift and, unless the value is vertical, zero-point energy. A member may never have been made. Each ion has the lowest form that any start reached. Other isomers weren't searched for, and may lie lower. Thresholds of attachment aren't checked against measurements."], "members": [{"member": "e⁻ + SiClI → SiCl + I⁻", "ωB97M-V": -0.01, "PBE0-D3(BJ)": 0.01, "r²SCAN-D4": -0.04, "B2GP-PLYP-D3(BJ)": 0.01, "CCSD(T)": -0.08}, {"member": "e⁻ + SiFClI → SiFCl + I⁻", "ωB97M-V": -1.86, "PBE0-D3(BJ)": -1.45, "r²SCAN-D4": -1.38, "B2GP-PLYP-D3(BJ)": -1.58, "CCSD(T)": -1.74}, {"member": "e⁻ + SiF2ClI → SiF2Cl + I⁻", "ωB97M-V": 0.36, "PBE0-D3(BJ)": 0.28, "r²SCAN-D4": 0.19, "B2GP-PLYP-D3(BJ)": 0.35, "CCSD(T)": 0.33}], "agreement": {"margin": 0.05, "all methods": {"on_each_member's_sign": {"agree": 2, "disagree": 0, "too_close_to_tell": 1}, "on_each_pair's_order": {"agree": 3, "disagree": 0}}, "PBE0-D3(BJ) against ωB97M-V": {"on_each_member's_sign": {"agree": 2, "disagree": 0, "too_close_to_tell": 1}, "on_each_pair's_order": {"agree": 3, "disagree": 0}, "mean_difference": 0.117, "mean_absolute_difference_as_percent_of_the_mean_size": 22.9, "mean_absolute_difference_in_changes_between_members_as_percent_of_their_mean_size": 22.1}, "r²SCAN-D4 against ωB97M-V": {"on_each_member's_sign": {"agree": 2, "disagree": 0, "too_close_to_tell": 1}, "on_each_pair's_order": {"agree": 3, "disagree": 0}, "mean_difference": 0.0933, "mean_absolute_difference_as_percent_of_the_mean_size": 30.5, "mean_absolute_difference_in_changes_between_members_as_percent_of_their_mean_size": 29.3}, "B2GP-PLYP-D3(BJ) against ωB97M-V": {"on_each_member's_sign": {"agree": 2, "disagree": 0, "too_close_to_tell": 1}, "on_each_pair's_order": {"agree": 3, "disagree": 0}, "mean_difference": 0.0967, "mean_absolute_difference_as_percent_of_the_mean_size": 13.9, "mean_absolute_difference_in_changes_between_members_as_percent_of_their_mean_size": 13.1}, "CCSD(T) against ωB97M-V": {"on_each_member's_sign": {"agree": 2, "disagree": 0, "too_close_to_tell": 1}, "on_each_pair's_order": {"agree": 3, "disagree": 0}, "mean_difference": 0.00667, "mean_absolute_difference_as_percent_of_the_mean_size": 9.9, "mean_absolute_difference_in_changes_between_members_as_percent_of_their_mean_size": 8.6}}}, {"quantity": "the threshold at 0 K of dissociative ionisation, in eV", "methods_and_checks": ["A threshold is the least energy that an electron has to bring for the parts at rest, with no barrier or resonance calculated, and a negative one means that the step gives out energy. Single points in PySCF, in a triple-zeta basis with diffuse functions (quadruple zeta for CCSD(T)), on ωB97X-D3(BJ) structures, with a shared spin–orbit shift and, unless the value is vertical, zero-point energy. A member may never have been made. Each ion has the lowest form that any start reached. Other isomers weren't searched for, and may lie lower. The check that follows covers only the members that are marked as within it. On 16 measured thresholds of dissociative ionisation (of halomethanes, three hydrides and three carbonyls), ωB97M-V is off by a mean of 0.25 eV (2.1%), which passes the limit of 3% that was set beforehand, as do its trends."], "members": [{"member": "e⁻ + SiClI → SiCl⁺ + I + 2 e⁻", "ωB97M-V": 10.04, "PBE0-D3(BJ)": 10.42, "r²SCAN-D4": 10.44, "B2GP-PLYP-D3(BJ)": 10.2, "CCSD(T)": 10.16}, {"member": "e⁻ + SiFClI → SiFCl⁺ + I + 2 e⁻", "ωB97M-V": 11.18, "PBE0-D3(BJ)": 11.48, "r²SCAN-D4": 11.44, "B2GP-PLYP-D3(BJ)": 11.33, "CCSD(T)": 11.31}, {"member": "e⁻ + SiF2ClI → SiF2Cl⁺ + I + 2 e⁻", "ωB97M-V": 11.73, "PBE0-D3(BJ)": 11.92, "r²SCAN-D4": 11.89, "B2GP-PLYP-D3(BJ)": 11.8, "CCSD(T)": 11.79}], "agreement": {"margin": 0.05, "all methods": {"on_each_member's_sign": {"agree": 3, "disagree": 0}, "on_each_pair's_order": {"agree": 3, "disagree": 0}}, "PBE0-D3(BJ) against ωB97M-V": {"on_each_member's_sign": {"agree": 3, "disagree": 0}, "on_each_pair's_order": {"agree": 3, "disagree": 0}, "mean_difference": 0.29, "mean_absolute_difference_as_percent_of_the_mean_size": 2.6, "mean_absolute_difference_in_changes_between_members_as_percent_of_their_mean_size": 11.2}, "r²SCAN-D4 against ωB97M-V": {"on_each_member's_sign": {"agree": 3, "disagree": 0}, "on_each_pair's_order": {"agree": 3, "disagree": 0}, "mean_difference": 0.273, "mean_absolute_difference_as_percent_of_the_mean_size": 2.5, "mean_absolute_difference_in_changes_between_members_as_percent_of_their_mean_size": 14.2}, "B2GP-PLYP-D3(BJ) against ωB97M-V": {"on_each_member's_sign": {"agree": 3, "disagree": 0}, "on_each_pair's_order": {"agree": 3, "disagree": 0}, "mean_difference": 0.127, "mean_absolute_difference_as_percent_of_the_mean_size": 1.2, "mean_absolute_difference_in_changes_between_members_as_percent_of_their_mean_size": 5.3}, "CCSD(T) against ωB97M-V": {"on_each_member's_sign": {"agree": 3, "disagree": 0}, "on_each_pair's_order": {"agree": 3, "disagree": 0}, "mean_difference": 0.103, "mean_absolute_difference_as_percent_of_the_mean_size": 0.9, "mean_absolute_difference_in_changes_between_members_as_percent_of_their_mean_size": 4.1}}}, {"quantity": "the threshold at 0 K of dissociative attachment, with the electron on what remains, in eV", "methods_and_checks": ["A threshold is the least energy that an electron has to bring for the parts at rest, with no barrier or resonance calculated, and a negative one means that the step gives out energy. Single points in PySCF, in a triple-zeta basis with diffuse functions (quadruple zeta for CCSD(T)), on ωB97X-D3(BJ) structures, with a shared spin–orbit shift and, unless the value is vertical, zero-point energy. A member may never have been made. Each ion has the lowest form that any start reached. Other isomers weren't searched for, and may lie lower. Thresholds of attachment aren't checked against measurements."], "members": [{"member": "e⁻ + SiClI → SiCl⁻ + I", "ωB97M-V": 1.81, "PBE0-D3(BJ)": 1.67, "r²SCAN-D4": 1.6, "B2GP-PLYP-D3(BJ)": 1.76, "CCSD(T)": 1.64}, {"member": "e⁻ + SiFClI → SiFCl⁻ + I", "ωB97M-V": 0.4, "PBE0-D3(BJ)": 0.62, "r²SCAN-D4": 0.68, "B2GP-PLYP-D3(BJ)": 0.59, "CCSD(T)": 0.46}, {"member": "e⁻ + SiF2ClI → SiF2Cl⁻ + I", "ωB97M-V": 0.52, "PBE0-D3(BJ)": 0.73, "r²SCAN-D4": 0.8, "B2GP-PLYP-D3(BJ)": 0.7, "CCSD(T)": 0.64}], "agreement": {"margin": 0.05, "all methods": {"on_each_member's_sign": {"agree": 3, "disagree": 0}, "on_each_pair's_order": {"agree": 3, "disagree": 0}}, "PBE0-D3(BJ) against ωB97M-V": {"on_each_member's_sign": {"agree": 3, "disagree": 0}, "on_each_pair's_order": {"agree": 3, "disagree": 0}, "mean_difference": 0.0967, "mean_absolute_difference_as_percent_of_the_mean_size": 20.9, "mean_absolute_difference_in_changes_between_members_as_percent_of_their_mean_size": 25.5}, "r²SCAN-D4 against ωB97M-V": {"on_each_member's_sign": {"agree": 3, "disagree": 0}, "on_each_pair's_order": {"agree": 3, "disagree": 0}, "mean_difference": 0.117, "mean_absolute_difference_as_percent_of_the_mean_size": 28.2, "mean_absolute_difference_in_changes_between_members_as_percent_of_their_mean_size": 34.8}, "B2GP-PLYP-D3(BJ) against ωB97M-V": {"on_each_member's_sign": {"agree": 3, "disagree": 0}, "on_each_pair's_order": {"agree": 3, "disagree": 0}, "mean_difference": 0.107, "mean_absolute_difference_as_percent_of_the_mean_size": 15.4, "mean_absolute_difference_in_changes_between_members_as_percent_of_their_mean_size": 17.0}, "CCSD(T) against ωB97M-V": {"on_each_member's_sign": {"agree": 3, "disagree": 0}, "on_each_pair's_order": {"agree": 3, "disagree": 0}, "mean_difference": 0.00333, "mean_absolute_difference_as_percent_of_the_mean_size": 12.8, "mean_absolute_difference_in_changes_between_members_as_percent_of_their_mean_size": 20.6}}}]}